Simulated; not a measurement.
{"formula": "Zr2TiAuN", "space_group": "P4/mmm", "property": "magnetic moments under pressure", "method": {"name": "r²SCAN, from cells of slightly less and more volume with the shape and atoms relaxed, at 0 K", "program": "dft", "known_error": "In our tests of r²SCAN on three strongly magnetic metals, the net moment's fall with pressure was within 12% of the measured one in two of them, but three times too small in YFe₂, and in 29 crystals whose d ln m/d ln V was 1 or more, another meta-GGA found no magnetic order in half, and typically differed by a factor of two in the rest."}, "notes": ["The values leave out spin–orbit coupling.", "The remaining notes are on the crystal's structure and ground state.", "r²SCAN can give a metal moments that are too large, or that the real one lacks, and can choose the wrong order."], "values": {"log_moment_slope_with_log_volume": 1.52, "hydrostatic_bulk_modulus_GPa": 173}, "structure": {"cell": {"a": 4.478, "c": 4.094}, "sites": [["Zr", "2e", 0, 0.5, 0.5], ["Ti", "1a", 0, 0, 0], ["Au", "1c", 0.5, 0.5, 0], ["N", "1b", 0, 0, 0.5]], "relaxed_in": "r²SCAN", "starting_structure": "a calculated one from the Alexandria database"}, "ground_state": {"method": "r²SCAN", "program": "dft", "energy_above_hull_meV_per_atom": 35, "magnetic_order": "antiferromagnetic"}, "notes_on_the_results": {"notes": ["With 2% less and more volume (steps of 0.02 in ln V), and the shape and atoms relaxed, in the same magnetic order, the pressure changes by +3.61 and −3.31 GPa, which is a bulk modulus of 173 GPa. Each 1% of volume changes a by 0.35% and c by 0.31%.", "The integral of the spin density's size, which is 0.23 μB per atom, changes by −2.92% when squeezed and by +3.17% when stretched, so d ln m/d ln V is 1.52."]}, "run_times": {"this_property": ["r²SCAN relaxation in a fixed cell, 6 runs (10 atoms, 512 k-points, spin-polarised, 1 step): 15 to 44 s each on 16 vCPUs, summing to 2.3 min."]}}